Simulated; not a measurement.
{"formula": "Ca2AcUS6", "space_group": "R3", "property": "effective masses", "method": {"name": "r²SCAN+rVV10 without spin–orbit coupling or phonons, as the bare bands' conductivity masses, averaged over each edge's carriers at 300 K", "program": "The DFT code and BoltzTraP2 26.3.1"}, "notes": ["A carrier's mass is the harmonic mean over directions.", "The distance to the next band is the least at one k-point, among the states within 0.1 eV of the edge.", "The moments are held in their order, which a real crystal may have lost at 300 K. Another order, even of nearly the same energy, can halve or double a heavy mass.", "Values are capped at 50 mₑ. A heavier mass is only rough, and the interpolation's noise can make it far too light.", "In reality an actinide's 5f bands are much changed by spin–orbit coupling and by correlation, which are left out, so the figures for any edge that is made of them are only a rough guide.", "The remaining notes are on the crystal's structure and ground state.", "A partly filled 5f shell has several states in r²SCAN, and a calculation can end in one that is up to 0.1 eV per atom above the lowest, with another gap and another ranking of the magnetic orders.", "The ground state's moments on uranium are the spins alone, without the orbital moments that spin–orbit coupling brings. The real moments on uranium, and their order, may be quite different, or they may vanish.", "r²SCAN puts the filled 5f levels of uranium too high and the empty ones too low, so the real gap may be much wider than r²SCAN's.", "With spin–orbit coupling a gap in r²SCAN+rVV10 is usually too narrow, so it needn't be nearer the real one than the gap without.", "r²SCAN+rVV10 can choose the wrong magnetic order, or give one to a crystal that really has none."], "caution": "Some of these results are doubtful; see the notes after them.", "values": {"electron_mass_mₑ": 13, "electron_masses_by_direction_mₑ": {"in the ab plane": 9.0, "along c": "over 50"}, "electron_density_of_states_mass_mₑ": 17, "effective_density_of_conduction_states_at_300_K_per_cm3": 1.7e+21, "distance_to_the_next_conduction_band_of_its_spin_eV": 0.02, "hole_mass_mₑ": "over 50", "hole_masses_by_direction_mₑ": {"in the ab plane": "over 50", "along c": "over 50"}, "hole_density_of_states_mass_mₑ": 25, "effective_density_of_valence_states_at_300_K_per_cm3": 3.1e+21, "distance_to_the_next_valence_band_of_its_spin_eV": 0.5}, "structure": {"cell": {"a": 7.083, "c": 18.684}, "sites": [["Ca", "3a", 0, 0, 0], ["Ca", "3a", 0, 0, 0.4875], ["Ac", "3a", 0, 0, 0.2061], ["U", "3a", 0, 0, 0.6905], ["S", "9b", 0.0241, 0.73, 0.5992], ["S", "9b", 0.0328, 0.3361, 0.7623]], "relaxed_in": "r²SCAN+rVV10", "starting_structure": "a calculated one from the Alexandria database"}, "ground_state": {"method": "r²SCAN+rVV10", "program": "dft", "energy_above_hull_meV_per_atom": 112, "magnetic_order": "antiferromagnetic", "kind_of_order_is_decided_in_this_method": false}, "notes_on_the_results": {"notes": ["Electrons: 9.03 mₑ in the ab plane and 110 along c, with a harmonic mean of 13.0. Their density-of-states mass, with all bands and valleys, is 16.5 mₑ. At the edge's own wavevector, the next band of its spin lies 0.08 eV higher. Among the states within 0.1 eV of the edge, that vertical distance falls to about 0.02 eV.", "Holes: 660 mₑ in the ab plane and 12000 along c, with a harmonic mean of 960. Their density-of-states mass, with all bands and valleys, is 25.0 mₑ. At the edge's own wavevector, the next band of its spin lies 0.53 eV lower. Among the states within 0.1 eV of the edge, that vertical distance falls to about 0.50 eV.", "HSE06 puts a band edge in another valley, so the masses may differ from these.", "The gap of these bands, 1.47 eV, is well under HSE06's, 2.76, so their edges may be other states than the real ones, or have other shapes.", "The magnetic cell is twice as large as the crystal's primitive cell. That folds the bands, so the next band can be the same one, brought from another wavevector.", "The remaining notes are on the crystal's structure and ground state.", "The magnetic order is undecided, since the lowest states are too close to rank with confidence. The spins lie 7.1 Å or more apart and hardly couple, so they would be paramagnetic at all but the lowest temperatures.", "The gap depends on the order: in r²SCAN+rVV10 and on the same k-points, another state, with a net moment of 1.0 μB per formula unit, has a gap that is 0.05 eV narrower."], "on_the_method": {"known_error": "We have no test on magnets or on bands as narrow as its electrons' and holes', whose masses depend strongly on the functional, and whose real carriers often hop as small polarons."}}, "run_times": {"this_property": ["r²SCAN+rVV10 single point with band energies, 6 runs (20 atoms, 81 k-points, spin-polarised): from 64 s (bands at 20 k-points) to 12 min (bands at 320 k-points) on 16 vCPUs, summing to 26 min.", "BoltzTraP2, band interpolation and Boltzmann transport (20 atoms, 20 bands, 174 irreducible k-points): 7 s on 4 vCPUs (Intel Xeon).", "Together these used 7.0 vCPU-hours."]}}